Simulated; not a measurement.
{"formula": "Zr2RuPtSb2", "space_group": "I-42d", "property": "phonon spectrum", "method": {"name": "harmonic phonons by finite displacements in r²SCAN", "program": "The DFT code for the forces and phonopy 4.13 for the interpolation, with our own scripts for the force constants and sums", "known_error": "In our tests of r²SCAN on insulators without moments, the highest optical frequency at Γ, without any longitudinal shift, was typically 1.3% from the measured one (91 crystals) and the entropy at 298 K 1.2% (62), with nine in ten within about 6 and 4%, but one soft polar mode was 30% too low."}, "notes": ["The force constants are from frozen waves at 4 distinct wavevectors, on a superlattice that is at least 12 Å across.", "The LO–TO splitting is from Born charges and ε∞ found by perturbation theory with r²SCAN.", "The optical frequencies at Γ are without the shift of the longitudinal modes.", "The sums over the modes are given whether or not the crystal survives to each temperature, and leave out anharmonicity and thermal expansion.", "An instability between the calculated wavevectors could be missed, as could a weak one to a uniform strain.", "The Debye temperature is that of a Debye spectrum with the same mean frequency, and can lie far from the usual one, which rests on the sound waves.", "The dispersion's lines are in the reciprocal axes of the conventional cell, and run from Γ up to the wave that doubles the primitive cell. A point with * is interpolated, which is least sure for the lowest branches, and can make a real mode imaginary. At ζ = 0 the longitudinal modes have their shift for that direction.", "Wavevectors q are in the reciprocal axes of the conventional cell.", "The values leave out spin–orbit coupling.", "The remaining notes are on the crystal's structure and ground state.", "The gap in r²SCAN is typically 20 to 30% too narrow, by our tests."], "structure": {"cell": {"a": 6.347, "c": 12.655}, "sites": [["Zr", "8d", 0.2464, 0.25, 0.125], ["Ru", "4a", 0, 0, 0], ["Pt", "4b", 0, 0, 0.5], ["Sb", "8d", 0.7597, 0.25, 0.125]], "relaxed_in": "r²SCAN", "starting_structure": "a calculated one from the Open Quantum Materials Database"}, "values": {"has_imaginary_modes": false, "highest_frequency_cm-1": 256, "optical_frequencies_at_gamma_cm-1": [106, 106, 108, 112, 113, 116, 121, 125, 125, 127, 128, 131, 131, 155, 155, 178, 178, 182, 187, 187, 192, 192, 195, 205, 214, 214, 216, 219, 219, 221, 227, 230, 231], "highest_longitudinal_frequency_at_gamma_cm-1": 252, "frequencies_at_zone_boundary_cm-1": {"q = (0, 0, 1)": [67, 67, 68, 68, 103, 103, 112, 112, 117, 117, 123, 123, 131, 131, 143, 143, 144, 144, 158, 158, 180, 180, 195, 195, 207, 207, 215, 215, 216, 216, 223, 223, 228, 228, 243, 243], "q = (1/2, 0, 1/2)": [71, 71, 78, 80, 96, 106, 107, 115, 122, 124, 126, 133, 136, 140, 144, 148, 156, 158, 164, 166, 181, 182, 190, 193, 194, 197, 202, 204, 210, 213, 214, 214, 224, 228, 234, 256], "q = (1/2, 1/2, 0)": [85, 85, 87, 87, 90, 90, 103, 103, 136, 136, 145, 145, 151, 151, 158, 158, 165, 165, 167, 167, 170, 170, 182, 182, 193, 193, 200, 200, 205, 205, 212, 212, 228, 228, 234, 234]}, "dispersion_cm-1": {"(ζ, 0, 0)": {"ζ = 0": [0, 0, 0, 106, 106, 108, 112, 113, 115, 121, 125, 125, 127, 128, 131, 131, 155, 156, 178, 182, 182, 187, 188, 191, 192, 195, 205, 214, 216, 216, 219, 221, 227, 230, 231, 252], "ζ = 1/2*": [65, 67, 87, 89, 92, 96, 110, 112, 116, 124, 127, 132, 138, 145, 148, 149, 161, 161, 163, 165, 174, 177, 189, 190, 196, 200, 201, 205, 209, 211, 212, 218, 227, 230, 235, 253], "ζ = 1": [67, 67, 68, 68, 103, 103, 112, 112, 117, 117, 123, 123, 131, 131, 143, 143, 144, 144, 158, 158, 180, 180, 195, 195, 207, 207, 215, 215, 216, 216, 223, 223, 228, 228, 243, 243]}, "(ζ, ζ, 0)": {"ζ = 0": [0, 0, 0, 106, 106, 108, 112, 113, 115, 121, 125, 125, 127, 128, 131, 131, 155, 156, 178, 182, 182, 187, 188, 191, 192, 195, 205, 214, 216, 216, 219, 221, 227, 230, 231, 252], "ζ = 1/4*": [46, 49, 86, 97, 100, 101, 110, 112, 117, 125, 132, 135, 136, 136, 140, 146, 156, 159, 173, 175, 182, 183, 186, 187, 193, 193, 205, 206, 207, 215, 217, 218, 226, 228, 231, 247], "ζ = 1/2": [85, 85, 87, 87, 90, 90, 103, 103, 136, 136, 145, 145, 151, 151, 158, 158, 165, 165, 167, 167, 170, 170, 182, 182, 193, 193, 200, 200, 205, 205, 212, 212, 228, 228, 234, 234]}, "(0, 0, ζ)": {"ζ = 0": [0, 0, 0, 106, 106, 108, 112, 114, 115, 121, 125, 125, 127, 130, 131, 131, 155, 155, 178, 178, 183, 187, 187, 191, 191, 195, 214, 214, 214, 219, 219, 221, 227, 230, 231, 245], "ζ = 1/2*": [36, 36, 64, 93, 93, 107, 113, 116, 118, 120, 120, 127, 130, 132, 132, 133, 146, 146, 176, 180, 180, 180, 189, 189, 203, 203, 213, 213, 214, 216, 222, 222, 228, 230, 237, 245], "ζ = 1": [67, 67, 68, 68, 103, 103, 112, 112, 117, 117, 123, 123, 131, 131, 143, 143, 144, 144, 158, 158, 180, 180, 195, 195, 207, 207, 215, 215, 216, 216, 223, 223, 228, 228, 243, 243]}}, "density_of_states": {"bin_width_cm-1": 20, "percent_of_modes": [0, 1, 2, 4, 9, 9, 12, 13, 9, 13, 17, 9, 3]}, "mean_frequency_cm-1": 160, "mean_frequency_by_element_cm-1": {"Zr": 182, "Ru": 181, "Pt": 116, "Sb": 150}, "debye_temperature_of_the_mean_frequency_K": 307, "widest_gap_cm-1": 0, "zero_point_energy_meV_per_atom": 29.8, "vibrational_free_energy_meV_per_atom": {"50 K": 29, "100 K": 26, "200 K": 7, "298 K": -22, "600 K": -157, "1000 K": -395}, "vibrational_entropy_J_per_K_mol_atoms": {"50 K": 2.8, "100 K": 10.8, "200 K": 24.4, "298 K": 33.6, "600 K": 50.5, "1000 K": 63.1}, "isochoric_heat_capacity_J_per_K_mol_atoms": {"50 K": 6.8, "100 K": 16.2, "200 K": 22.2, "298 K": 23.6, "600 K": 24.6, "1000 K": 24.8}, "isochoric_specific_heat_at_298_K_J_per_g_K": 0.196, "mean_on_site_force_constant_N_per_m": {"Zr": 190, "Ru": 209, "Pt": 172, "Sb": 175}, "rms_displacement_along_one_axis_at_298_K_Å": {"Zr": 0.063, "Ru": 0.061, "Pt": 0.065, "Sb": 0.064}, "rms_displacement_along_one_axis_at_0_K_Å": {"Zr": 0.034, "Ru": 0.032, "Pt": 0.029, "Sb": 0.032}, "rms_displacement_by_axis_at_298_K_Å": {"Zr": {"c": 0.063, "perpendicular to c": 0.063}, "Ru": {"c": 0.061, "perpendicular to c": 0.062}, "Pt": {"c": 0.066, "perpendicular to c": 0.065}, "Sb": {"c": 0.064, "perpendicular to c": 0.064}}}, "ground_state": {"method": "r²SCAN", "program": "dft", "energy_above_hull_meV_per_atom": 0, "magnetic_order": "none"}, "notes_on_the_results": {"notes": ["The zone's boundary is listed only where a wave doubles the cell. The softest mode there has 35% of its kinetic energy on Pt, 33% on Sb, 21% on Zr and 12% on Ru, and moves the atoms mostly perpendicular to c. Pt moves furthest.", "The spectrum has no gap wider than 6 cm⁻¹."]}, "run_times": {"this_property": ["r²SCAN single point (12 atoms, 128 k-points): 35 s on 4 vCPUs (AMD EPYC).", "r²SCAN single point, 47 runs: from 16 s (12 atoms, 128 k-points) to 42 s (24 atoms, 64 k-points) on 16 vCPUs, summing to 24 min.", "r²SCAN DFPT permittivity and Born charges with their ground state (12 atoms, 75 k-points, further k-points of its own for the field's response): 21 s on 16 vCPUs (AMD EPYC).", "phonopy, phonon spectrum and thermal properties from given force constants (12 atoms): 2 s on 4 vCPUs (AMD EPYC).", "phonopy, phonon density of states from given force constants (12 atoms): 2 s on 4 vCPUs (AMD EPYC).", "phonopy, phonon dispersion from given force constants (12 atoms): 1 s on 4 vCPUs (AMD EPYC).", "Together these used 6.5 vCPU-hours."]}}